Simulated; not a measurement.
{"formula": "CsS3", "space_group": "P-1", "property": "effective masses", "method": {"name": "r²SCAN+rVV10 without spin–orbit coupling or phonons, as the bare bands' conductivity masses, averaged over each edge's carriers at 300 K", "program": "The DFT code and BoltzTraP2 26.3.1", "known_error": "In our tests against HSE06 with spin–orbit coupling, r²SCAN's mean masses were 8% off for the electrons of 12 semiconductors and 13% off for the holes of nine, which were mostly too light."}, "notes": ["A carrier's mass is the harmonic mean over directions.", "The distance to the next band is the least at one k-point, among the states within 0.1 eV of the edge.", "Coordinates of k are in the reciprocal axes of the conventional cell.", "The remaining notes are on the crystal's structure and ground state.", "The gap in r²SCAN+rVV10 is typically 20 to 30% too narrow, by our tests."], "values": {"electron_mass_mₑ": 2.4, "electron_masses_by_direction_mₑ": {"at 13° from a": 1.2, "at 13° from the normal to the ab plane": 2.6, "at 3° from the normal to the ac plane": 22}, "electron_density_of_states_mass_mₑ": 2.8, "effective_density_of_conduction_states_at_300_K_per_cm3": 1.2e+20, "conduction_bottom_at": "zone-boundary point k = (0, 0.5, 0)", "distance_to_the_next_conduction_band_eV": 0.08, "hole_mass_mₑ": 2.8, "hole_masses_by_direction_mₑ": {"at 19° from [1−11]": 1.6, "at 18° from [111]": 3.5, "at 34° from [10−1]": 6.2}, "hole_density_of_states_mass_mₑ": 3.8, "effective_density_of_valence_states_at_300_K_per_cm3": 1.9e+20, "valence_top_at": "near k = (0.46, −0.38, 0.21)", "distance_to_the_next_valence_band_eV": 0.12}, "structure": {"cell": {"a": 4.598, "b": 9.148, "c": 11.563, "alpha": 85.32, "beta": 84.54, "gamma": 89.32}, "sites": [["Cs", "2i", 0.0491, 0.3292, 0.403], ["Cs", "2i", 0.1024, 0.6957, 0.1128], ["S", "2i", 0.2015, 0.0097, 0.7082], ["S", "2i", 0.3598, 0.213, 0.133], ["S", "2i", 0.3604, 0.9677, 0.8712], ["S", "2i", 0.4163, 0.6078, 0.8322], ["S", "2i", 0.4702, 0.3479, 0.6468], ["S", "2i", 0.495, 0.1365, 0.5994]], "relaxed_in": "r²SCAN+rVV10", "starting_structure": "a measured one from the Crystallography Open Database"}, "ground_state": {"method": "r²SCAN+rVV10", "program": "dft", "energy_above_hull_meV_per_atom": 0, "magnetic_order": "none"}, "run_times": {"this_property": ["r²SCAN+rVV10 single point with band energies, 5 runs (16 atoms, 20 k-points): from 11 s (bands at 55 k-points) to 24 s (bands at 320 k-points) on 16 vCPUs (AMD EPYC), summing to 99 s.", "r²SCAN+rVV10 single point with band energies (16 atoms, 20 k-points, bands at 1 k-point): 12 s on 4 vCPUs (AMD EPYC).", "BoltzTraP2, band interpolation and Boltzmann transport (16 atoms, 6 bands, 577 irreducible k-points): 5 s on 4 vCPUs (AMD EPYC).", "Together these used 28 vCPU-minutes."]}}